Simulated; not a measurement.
{"molecule": "Pd(PF3)3", "what": "The cross section and rate for the ionisation of tris(trifluorophosphine)palladium by electrons, with its polarisability, in the gas", "formula": "F9P3Pd", "ligands": {"PF3": "trifluorophosphine"}, "about": "Each species is calculated as one molecule in vacuum, in its lowest form found. Molecules are chosen to fill series, and some have never been made.", "series": ["The ions of M(PF3)3, in the gas", "The ions of Pd(PF3)ₙ, in the gas"], "method": {"structure": "The lowest form found of the neutral, a singlet, from starts that the learned potential OrbMol-v2 proposed. It was relaxed in ωB97X-D3(BJ), in PySCF.", "cross_section": "The binary-encounter-Bethe (BEB) model of Kim and Rudd (Phys. Rev. A 50, 3954), a formula with no fitted constant, on the binding and kinetic energies of Hartree–Fock orbitals from PySCF 2.15.1. Those are in def2-TZVP. The level with the largest share (97%) of the orbital that ωB97X-D3(BJ)'s ion lacks is moved to ωB97M-V's vertical ionisation energy, as is any that lies above that, and the others keep Hartree–Fock's energies, which are often too deep. The rates depend strongly on those levels, so they're rougher than the peak. It's the total over all the ions that a collision gives, but leaves out excitation followed by autoionisation. Orbitals of like energies are listed together. Atoms beyond Ne have that basis uncontracted, and SBKJC core potentials, after Huo and Kim (Chem. Phys. Lett. 319, 576). Ionisation from those cores is left out.", "on_G₀W₀'s_levels": "The same sum, on ωB97X-D3(BJ)'s orbitals in that basis, with their binding energies from PySCF's G₀W₀ (density-fitted, by analytic continuation), and with no level moved. Each estimates a band of the photoelectron spectrum, without spin–orbit coupling, though beyond about 20 eV a real band often breaks up into satellites. Levels that DFT puts deeper than 40 eV only keep DFT's energies, and are marked so. A level's make-up is Löwdin's, in the free atoms' orbitals.", "dipole_and_polarisability": "ωB97M-V without its VV10 term, in PySCF, with all electrons in x2c-TZVPPall and diffuse functions. The polarisability is the electronic part alone, from the dipole in small static fields."}, "checks_against_measurements": ["On 1 measured peak cross section of a transition metal's compound, BEB on Hartree–Fock's levels is off by 0.30 Å² (2.0%), but that is too few to judge. BEB on G₀W₀'s levels is off by 9.7%.", "The rates, and the cross sections away from the peak, aren't checked.", "On 23 measured first photoelectron bands of transition metals' compounds (mostly closed shells), G₀W₀ is off by a mean of 0.25 eV (2.6%) and at most 0.7 eV, which passes the limit of 5% that was set beforehand. Their deeper levels aren't checked.", "On 16 measured polarisabilities (of hydrides, halides, three metallocenes and OsO4), ωB97M-V is off by a mean of 0.31 Å³ (3.6%), which passes the limit of 6% that was set beforehand, as do its trends. It had no case like this one, so this counts as unchecked."], "vertical_ionisation_energy_eV": {"ωB97M-V": 9.63, "PBE0-D3(BJ)": 9.51, "r²SCAN-D4": 9.38, "B2GP-PLYP-D3(BJ)": 9.89}, "Hartree–Fock_orbitals_[binding_eV,kinetic_eV,electrons]": [[10.5, 58.3, 4, "moved to the ionisation energy"], [11.6, 70.3, 2], [12.8, 78.2, 4], [15.5, 58.8, 4], [16.2, 53.2, 2], [18.6, 90.4, 8], [18.9, 88.3, 10], [20.1, 81.8, 12], [21.4, 67.8, 6], [22.0, 75.2, 12], [25.5, 63.0, 6], [45.0, 104.7, 12], [46.4, 92.7, 6], [69.4, 70.2, 6], [108.7, 44.6, 2], [717.2, 1013.4, 18]], "BEB_cross_section_Å²": {"10 eV": 0.0699, "12 eV": 0.493, "15 eV": 1.41, "20 eV": 3.34, "30 eV": 8.98, "50 eV": 15.5, "70 eV": 18.3, "100 eV": 19.6, "200 eV": 17.9, "500 eV": 11.8, "1000 eV": 7.49}, "its_peak": {"eV": 110, "Å²": 19.6}, "BEB_rate_coefficient_for_Maxwellian_electrons_m³_per_s": {"kT = 2 eV": {"value": 2.6e-16, "with_the_methods'_highest_and_lowest_ionisation_energies": [2.3e-16, 2.9e-16]}, "kT = 3 eV": {"value": 2.1e-15, "with_the_methods'_highest_and_lowest_ionisation_energies": [1.9e-15, 2.2e-15]}, "kT = 5 eV": {"value": 1.4e-14, "with_the_methods'_highest_and_lowest_ionisation_energies": [1.4e-14, 1.5e-14]}, "kT = 10 eV": {"value": 9.1e-14, "with_the_methods'_highest_and_lowest_ionisation_energies": [8.9e-14, 9.2e-14]}}, "on_G₀W₀'s_levels": {"G₀W₀_levels_[binding_eV,kinetic_eV,electrons,make-up]": [[9.6, 61.4, 4, "41% Pd 4d, 20% P 3s"], [9.9, 72.2, 2, "77% Pd 4d"], [10.8, 77.9, 4, "95% Pd 4d"], [13.7, 65.5, 4, "45% Pd 4d, 30% F 2p"], [14.4, 61.0, 2, "46% F 2p"], [16.0, 93.0, 6, "100% F 2p"], [16.5, 88.9, 12, "97% F 2p"], [17.6, 81.9, 12, "98% F 2p"], [18.8, 62.1, 6, "72% F 2p"], [19.6, 75.9, 12, "83% F 2p"], [22.7, 62.8, 6, "57% F 2p, 25% P 3s"], [38.5, 105.4, 12, "88% F 2s"], [39.9, 90.2, 6, "75% F 2s"], [61.2, 70.7, 6, "99% Pd 4p", "DFT's"], [96.5, 45.4, 2, "98% Pd 4s", "DFT's"], [675.3, 1012.8, 18, "100% F 1s", "DFT's"]], "BEB_cross_section_Å²": {"10 eV": 0.0855, "12 eV": 0.784, "15 eV": 2.05, "20 eV": 5.23, "30 eV": 12.3, "50 eV": 19.6, "70 eV": 22.5, "100 eV": 23.7, "200 eV": 21.2, "500 eV": 13.7, "1000 eV": 8.69}, "its_peak": {"eV": 104, "Å²": 23.7}, "BEB_rate_coefficient_for_Maxwellian_electrons_m³_per_s": {"kT = 2 eV": 3.8e-16, "kT = 3 eV": 3e-15, "kT = 5 eV": 2.1e-14, "kT = 10 eV": 1.2e-13}, "agreement": "Its first level, at 9.53 eV, is 2% below ωB97M-V's vertical ionisation energy without its spin–orbit shift. Its peak is 21% above that on Hartree–Fock's levels, and its rate at kT = 3 eV is 49% above theirs."}, "in_ωB97M-V": {"dipole_moment_D": 0.06, "mean_polarisability_Å³": 15.7}, "atoms_in_ωB97X-D3(BJ)_Å": "Pd 0.000 0.000 0.000; F 1.471 -1.755 2.439; P 1.696 -0.994 1.087; F 2.892 -0.095 1.544; F 2.502 -2.118 0.355; F -2.077 0.878 2.394; P -2.002 0.159 1.006; F -2.724 -1.177 1.382; F -3.223 0.876 0.336; F -0.507 0.014 -3.225; P 0.276 0.762 -2.096; F 1.678 0.795 -2.795; F -0.152 2.229 -2.434", "run_times": ["ωB97X-D3(BJ) relaxations of a neutral species, with its vibrations, and its single points in four functionals and with spin–orbit coupling, and its ions at that structure, its Hartree–Fock orbitals and its dipole in small fields, in PySCF (13 atoms): 1,538 s on 16 vCPUs (AMD EPYC).", "ωB97X-D3(BJ) single points of a neutral and its cation, with the neutral's Hartree–Fock orbitals and G0W0 levels, in PySCF (13 atoms): 472 s on 16 vCPUs (AMD EPYC)."]}